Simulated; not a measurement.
{"step": "CHCHCCH(O)CH2CH2CCH* + O* → CHCHCCH(O)CH2CH2CC* + OH*", "face": "Rh(100)", "about": "Part of a network of reactions for the thermal atomic layer deposition of Rh on itself. The slab was cut from the crystal at rev-vdW-DF2's lattice (a = 3.811 Å), and is 7.6 Å thick, with its lowest 60% of atoms held. In rev-vdW-DF2 its surface energy is 14% above that of the lowest face that was tried, (111). In rev-vdW-DF2's tests of this slab with Cl, CO and an adatom, a finer k-mesh than the energies' moved an energy of adsorption by up to 0.01 eV (0.6%), a wider cell (where the site was the same) by 0.007 eV (0.4%), and more held layers by 0.02 eV (1.1%), where the percentages are of those energies' mean size.", "method": "Plane-wave PAW DFT in our DFT code. rev-vdW-DF2 made the structures and vibrations, from starts that learned potentials proposed, and r²SCAN+rVV10, optB88-vdW and RPBE are single points on those structures. optB88-vdW is close kin to rev-vdW-DF2, so their agreement shows little, and RPBE has no dispersion, so it binds large fragments too weakly. A star marks what is adsorbed. Each fragment is alone in its cell on a clean face, where a film that grows is crowded and rough. Energies are electronic, with no zero-point energy unless they say so. The slab is Rh125, with its lowest 75 atoms held, in a cell of 1.82 nm² by 25 Å, with a dipole correction. Its k-mesh is 2×2 shifted for structures and 3×3 shifted for energies, which are extrapolated from a Gaussian smearing of 0.2 eV. Each energy had a search for lower electronic states. rev-vdW-DF2's also tested for a magnet, and the other methods have spin only where it found one. Wavenumbers are with the slab held still, so by the reduced mass the stretch of a bond to one of its atoms is too low, by up to about half where that atom is much the lighter. Reactants and products are each at their lowest found, and apart, from runs that aren't among those timed here. Atoms count as bonded within 1.22 times the sum of their covalent radii plus 0.1 Å, and hollows of different stacking aren't told apart.", "search": "The learned potential PET-MAD began 18 scans and 40 guesses with the bonds half made, and refined the lowest, which it also tried at 24 other places. Another learned potential climbed from 32 copies of the lowest tops. DFT tried 4 of the lowest paths, and a lower one may exist. Moves between sites and conformers are taken to be faster than the step. One calculator jumped between all these structures, which is the likely cause of any warning on its trajectory's energy.", "known_errors": ["Against 15 barriers of small molecules on Ru, Rh, Ir and NiAl, derived from measurements (three are those of functionals that match molecular beams, one of them RPBE), the mean absolute error was 0.41 eV (46% of the mean size) in rev-vdW-DF2, 0.50 (55%) in r²SCAN+rVV10, 0.35 (39%) in optB88-vdW and 0.16 (18%) in RPBE. On average rev-vdW-DF2 put the 7 from the gas 0.56 eV (77%) too low, the 5 splittings on the surface 0.29 eV (31%) too low and the 3 recombinations 0.28 eV (22%) too high. In rev-vdW-DF2, 29 differences between them of over 0.2 eV (0.87 on average) were 58% off, and 86% had the right sign. So rev-vdW-DF2 missed our pass mark (0.2 eV and 25%, with differences under 50% off and 85% right in sign). RPBE met it. Trends between faces are barely tested. No measured case had a halogen, a precursor or a large ligand, or was on Mo or a silicide.", "A random 162 steps were searched again on PET-MAD alone, about three times as hard and from another seed. In rev-vdW-DF2 its top was over 0.1 eV lower (about 14% of a typical barrier) in 24, and that much higher in 11. Only 10 of the lower ones were converged saddles that lead to the products, and those were at most 0.5 eV lower.", "As a test of the program alone, VASP made r²SCAN+rVV10 single points on the same structures for 1099 steps of smaller fragments without spin. Its barriers differed from our DFT code's by a mean 0.004 eV (0.6% of their mean size), and by at most 0.03."], "outcome": "The top is a saddle that was converged on DFT's forces, with a negative curvature along its mode. DFT relaxations from its two sides gave the structures before and after it. Those could stop at 0.05 eV/Å, so either may be a shelf and no true minimum.", "top_above_the_reactants_eV": {"rev-vdW-DF2": 1.23, "r²SCAN+rVV10": 1.28, "optB88-vdW": 1.25, "RPBE": 1.14, "range": "0.14 eV, 11% of their mean size (0.05 eV without RPBE)"}, "reaction_energy_eV": {"rev-vdW-DF2": -0.06, "r²SCAN+rVV10": -0.1, "optB88-vdW": -0.02, "RPBE": -0.19, "range": "0.17 eV, of values near zero (0.08 eV without RPBE)", "signs": "too near zero to tell"}, "rates": {"about": "By transition-state theory, at kT/h over the highest in free energy of the top and the two sides, with no tunnelling, diffusion or count of equivalent paths. Where two fragments meet, a constant is per site, and is to be multiplied by both coverages. The adsorbate's atoms vibrate harmonically on a rigid slab, with imaginary modes and those under 50 cm⁻¹ raised to that, which understates the entropy of what is loosely bound.", "°C": [200, 300, 400], "forward": {"rev-vdW-DF2_zero_point_change_to_the_top_eV": -0.1, "rev-vdW-DF2_prefactor_over_the_top_at_300_°C_per_s": "5.1e+12", "log10_rate_constant_per_s": {"rev-vdW-DF2": [0.7, 2.8, 4.3], "r²SCAN+rVV10": [0.0, 2.3, 3.9], "optB88-vdW": [0.4, 2.6, 4.1], "RPBE": [1.6, 3.6, 5.0], "range": [1.6, 1.3, 1.1], "range_without_RPBE": [0.7, 0.5, 0.4]}}, "backward": {"rev-vdW-DF2_zero_point_change_to_the_top_eV": -0.12, "rev-vdW-DF2_prefactor_over_the_top_at_300_°C_per_s": "3.1e+12", "log10_rate_constant_per_s": {"rev-vdW-DF2": [0.1, 2.2, 3.8], "r²SCAN+rVV10": [-1.0, 1.4, 3.0], "optB88-vdW": [0.3, 2.4, 3.9], "RPBE": [-0.4, 1.9, 3.5], "range": [1.3, 1.0, 0.9], "range_without_RPBE": [1.3, 1.0, 0.9]}}}, "in_rev-vdW-DF2": {"apart": {"CHCHCCH(O)CH2CH2CCH*": "C to 2 Rh (×4); O to 2 Rh; C to 1 Rh", "O*": "O to 4 Rh", "CHCHCCH(O)CH2CH2CC*": "C to 4 Rh; C to 2 Rh (×3); O to 2 Rh; C to 1 Rh", "OH*": "O to 2 Rh"}, "along_the_path": {"before": {"eV_against_the_top_on_the_structures_mesh": -0.83, "parting_C1–H2_Å": 1.1, "forming_H2–O18_Å": 2.81, "bonded": "C to 2 Rh (×4); O to 2 Rh (×2); C to 1 Rh"}, "top": {"eV_against_the_top_on_the_structures_mesh": 0.0, "parting_C1–H2_Å": 1.34, "forming_H2–O18_Å": 1.31, "bonded": "C to 2 Rh (×4); O to 2 Rh (×2); C to 1 Rh"}, "after": {"eV_against_the_top_on_the_structures_mesh": -1.1, "parting_C1–H2_Å": 3.21, "forming_H2–O18_Å": 0.98, "bonded": "C to 4 Rh; C to 2 Rh (×3); O to 2 Rh (×2); C to 1 Rh"}}, "at_the_top": {"bonds_to_the_slab_Å": {"C1–Rh(s)": [1.95, 2.06], "C3–Rh(s)": [2.08, 2.17], "O12–Rh(s)": [2.05, 2.11], "C13–Rh(s)": [2.02, 2.08], "C14–Rh(s)": [2.44], "C16–Rh(s)": [2.04, 2.06], "O18–Rh(s)": [1.98, 1.99]}, "own_bonds_Å": {"C1–H2": 1.34, "C1–C3": 1.38, "C3–C4": 1.5, "C4–C7": 1.55, "C7–C10": 1.56, "C10–O12": 1.44, "C10–C13": 1.52, "C13–C14": 1.43, "C14–C16": 1.44}, "bader_charge_e": -1.66, "bader_charges_e": {"C1": -0.4, "C3": -0.2, "C4": 0.07, "C7": 0.04, "C10": 0.49, "O12": -0.93, "C13": -0.21, "C14": -0.07, "C16": -0.22, "O18": -0.82}, "work_function_eV": {"clean": 5.37, "with_it": 4.84}, "d_band_centre_of_the_bonded_atoms_when_clean_eV": -1.69, "largest_move_of_a_slab_atom_Å": 0.2, "wavenumbers_cm-1": "1526i 123 154 187 210 238 267 313 323 345 359 367 391 400 444 458 499 509 519 551 590 603 674 700 797 847 862 909 927 991 1002 1012 1066 1078 1149 1151 1168 1179 1229 1239 1262 1289 1301 1355 1358 1421 1429 2869 2938 2949 2951 2969 2990 3003", "structure_Å": "C1 0.00 0.00 1.39; H2 -1.30 -0.02 1.73; C3 1.07 0.84 1.67; C4 1.59 1.21 3.02; H5 0.77 1.16 3.76; H6 1.98 2.24 3.02; C7 2.70 0.23 3.45; H8 2.27 -0.77 3.62; H9 3.11 0.58 4.41; C10 3.87 0.10 2.43; H11 4.82 0.05 3.01; O12 3.93 1.29 1.64; C13 3.80 -1.15 1.57; C14 4.31 -2.39 2.05; H15 4.97 -2.37 2.94; C16 3.87 -3.68 1.59; H17 3.93 -4.50 2.33; O18 -2.58 0.04 1.49; Rh(s) -0.15 -1.38 0.03; Rh(s) -0.20 1.57 0.06; Rh(s) 2.41 1.41 0.19; Rh(s) 5.24 1.41 0.06; Rh(s) 2.50 -1.29 0.03; Rh(s) 5.24 -1.29 0.08; Rh(s) 2.52 -3.97 0.09; Rh(s) 5.21 -3.99 0.06; Rh(s) -2.89 -1.33 0.10; Rh(s) -2.90 1.43 0.10"}}, "notes": ["Whatever has over nine atoms other than H is in a wider cell than the rest. Each energy is taken against its own cell's clean slab."], "run_times": ["a search for a fragment's poses with the learned potential PET-MAD (142 atoms): 1,518 s on 16 vCPUs (AMD EPYC).", "a search for a step's saddles with the learned potential PET-MAD (143 atoms): 2,542 s on 16 vCPUs (Intel Xeon).", "rev-vdW-DF2 search for a saddle and its ends in our DFT code, with the learned potential PET-MAD choosing the steps, 2 runs (143 atoms): 2,019 to 2,075 s each on 16 vCPUs (AMD EPYC, Intel Xeon).", "rev-vdW-DF2 relaxation of a slab in our DFT code (125 atoms): 209 s on 16 vCPUs (Intel Xeon).", "a run of our DFT code that needed more memory, 2 runs (125 to 143 atoms): 318 to 912 s each on 16 vCPUs (AMD EPYC, Intel Xeon).", "rev-vdW-DF2 single point on a slab in our DFT code, with a search for lower electronic states, 2 runs (125 to 143 atoms): 502 to 1,073 s each on 32 vCPUs (AMD EPYC, Intel Xeon).", "r²SCAN+rVV10 single point on a slab in our DFT code, with a search for lower electronic states, 2 runs (125 to 143 atoms): 561 to 614 s each on 16 vCPUs (AMD EPYC, Intel Xeon).", "optB88-vdW single point on a slab in our DFT code, with a search for lower electronic states, 2 runs (125 to 143 atoms): 151 to 445 s each on 16 vCPUs (AMD EPYC, Intel Xeon).", "RPBE single point on a slab in our DFT code, with a search for lower electronic states, 2 runs (125 to 143 atoms): 184 to 285 s each on 16 vCPUs (Intel Xeon).", "rev-vdW-DF2 single point on a slab in our DFT code, with a search for lower electronic states (125 atoms): 210 s on 16 vCPUs (Intel Xeon).", "searches for saddles and their ends with a learned potential, and not DFT (143 atoms): 7 s on one shared H100.", "rev-vdW-DF2 force constants of an adsorbate by finite differences in our DFT code, 3 runs (143 atoms): 1,455 to 1,985 s each on 16 vCPUs (AMD EPYC)."]}